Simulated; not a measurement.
{"material": "amorphous SiO₂/largely crystalline HfO₂ with an oxide layer of 50% Ba and 50% Ga", "family": "dipole layers between amorphous silica and largely crystalline hafnia", "design": {"dopant": "Ga", "codopant": "Ba", "share": 50}, "added_cations_1e14_per_cm2": {"Ba": 3.63, "Ga": 3.63}, "method": "Learned potentials made this structure. NEP89 quenched the two films, and PET-MAD relaxed them, and then, with every mass set to 25 u, melted the middle of the stack at 5000 K, held it at 3200 K for 4.5 ps, cooled it to 1400 K in 9 ps and then to 100 K, and relaxed it. r²SCAN at 500 eV (PAW, Γ point, dipole correction) then relaxed it for up to 12 steps, towards 0.12 eV/Å. Atoms tagged 0 stayed where the potentials put them, and those tagged 2 moved as one body. The undoped stacks' and crystalline oxides' values were calculated beforehand in the DFT code, with the same PAW files. A threshold shift is the vacuum step of a blank, which is the same stack with a layer of HfO₂, less this stack's.", "check_against_measurements": "This method missed its check: for six elements, differences between mean shifts were 0.32 V off, where 0.25 was allowed and predicting no change gives 0.44. That supports a large change's direction, and not its size. The other quantities are unchecked. No measured shift was compared for Ba. No measured shift was compared for Ga.", "limits": "There is no silicon channel, gate metal or fixed charge, and the layer was put at the interface by hand. The potentials have no explicit long-range electrostatics. PET-MAD's energies favour large dipoles more than r²SCAN's do, so it probably exaggerates differences between layers. The slab's free faces can set its gap. The melt's height is fixed by an assumed volume for each oxide, which the added thickness mostly repeats.", "note": "This is one small glass. Its step scatters from glass to glass by 0.6 to 1.2 V, depending on the layer, so only the mean of many is a prediction. A state's shares are as the DFT code divides it among the atoms, and another division would give other shares.", "zero_of_the_shifts": "The blank only adds HfO₂ to HfO₂, which should shift nothing, yet its vacuum step lies 0.26 ± 0.05 V from that of the stack with no layer, for an unknown cause. So the zero of these shifts is unsure by about that much, and those from the blank were mostly more negative than the measured ones.", "threshold_shift_of_all_cells_V": {"mean": -0.695, "standard_error": 0.082, "cells": 128, "mean_from_the_stack_with_no_layer": -0.43}, "r2SCAN": {"vacuum_step_hafnia_less_silica_eV": -0.027, "slab_gap_eV": 3.403, "highest_filled_state_shares": {"Si": 0.0, "O": 0.96, "Hf": 0.04, "Ga": 0.0, "Ba": 0.0}, "lowest_empty_state_shares": {"Si": 0.11, "O": 0.59, "Hf": 0.02, "Ga": 0.25, "Ba": 0.04}, "threshold_shift_V": -1.392, "largest_force_left_eV_per_angstrom": 0.471, "dopants": {"Ba": {"effective_coordination_number": 5.88, "oxygen_bond_angstrom": 2.762, "share_of_its_oxygens_on_Si": 0.7, "share_of_its_oxygens_on_Hf": 0.35}, "Ga": {"effective_coordination_number": 3.87, "oxygen_bond_angstrom": 1.863, "share_of_its_oxygens_on_Si": 0.5, "share_of_its_oxygens_on_Hf": 0.33}}, "Si_O_Si_bridges": 41, "oxygens_on_one_Si": 14, "O_O_bonds": 0}, "structure_from_the_learned_potentials": {"cell_angstrom": [10.5, 10.5, 29.0], "elements": "Si O O Si Si Si Si O O Si Si O Si O O O O O O Si O O Si O O O O Si O Si O Si O O O O O O Si O O O Si O Si O Si Si O Si O Si Si O O Si O O O O O O O Si O Si O O O O O O O O O Hf Hf Hf O O O Hf O Hf O Hf O Hf Hf Hf O O O Hf O O Hf Hf O O Hf Hf O O O Hf O O Hf O O Hf O O O O O Hf Hf O O Hf O O Hf O O Hf Hf O O O O O O O O O O O Hf O O O O Ga Ba O O O Ga O O Ga Ba Ba Ga Ba O O O O", "tags": "000110000011010101110110011001011111011101001111100011011110010010101010121212222212222122112112112121211122111211212122112212222111211211211122111111111111111111", "positions_angstrom": [[0.76, 0.581, 5.841], [4.452, 4.374, 8.007], [8.65, 3.185, 6.73], [2.46, 3.404, 13.111], [9.708, 5.38, 10.239], [4.683, 7.5, 6.54], [5.706, 1.906, 5.933], [0.191, 9.733, 6.547], [2.17, 0.05, 5.188], [8.631, 1.666, 6.141], [6.916, 6.567, 10.66], [4.171, 8.167, 10.548], [9.533, 9.768, 7.69], [6.654, 9.128, 15.238], [4.379, 6.017, 5.927], [0.033, 4.816, 11.44], [1.183, 1.844, 6.766], [0.874, 0.784, 10.546], [8.148, 5.504, 10.87], [9.128, 0.994, 14.061], [5.341, 3.475, 5.668], [5.566, 9.829, 12.197], [4.744, 4.456, 11.803], [3.704, 10.429, 7.443], [3.813, 7.754, 7.896], [5.818, 10.312, 9.334], [10.061, 6.896, 9.704], [9.352, 4.511, 7.334], [2.787, 3.875, 6.03], [0.052, 3.445, 15.121], [4.206, 8.718, 5.55], [9.043, 6.053, 16.521], [10.217, 9.576, 9.124], [5.65, 5.79, 11.406], [5.141, 0.89, 14.947], [3.015, 10.36, 11.754], [7.197, 1.58, 5.39], [7.262, 8.035, 11.204], [3.314, 4.325, 9.148], [4.166, 3.802, 10.428], [8.646, 0.603, 7.383], [1.101, 3.926, 13.885], [1.56, 3.396, 6.977], [2.054, 3.38, 8.522], [3.253, 7.465, 9.38], [9.335, 2.619, 14.327], [0.292, 8.303, 9.948], [2.473, 1.109, 10.837], [1.835, 8.207, 9.585], [7.62, 7.162, 7.689], [9.89, 1.242, 5.147], [4.726, 0.668, 8.473], [4.037, 9.068, 11.94], [2.312, 2.43, 11.805], [8.622, 8.436, 7.686], [10.106, 0.033, 11.306], [6.856, 6.719, 9.052], [3.557, 1.222, 9.602], [5.635, 3.422, 12.681], [9.582, 4.357, 8.93], [0.354, 4.46, 6.698], [0.034, 8.915, 11.459], [4.675, 0.869, 5.213], [4.265, 4.461, 6.382], [8.529, 0.253, 10.853], [3.661, 10.243, 5.818], [2.914, 5.871, 9.539], [8.454, 5.859, 7.105], [9.948, 4.912, 15.629], [5.608, 1.663, 7.55], [9.437, 10.46, 15.204], [6.298, 7.531, 6.802], [7.719, 1.262, 19.882], [6.635, 1.523, 23.85], [4.673, 0.213, 18.074], [5.197, 1.522, 22.325], [9.071, 10.214, 19.699], [10.452, 5.018, 22.32], [6.309, 10.271, 22.038], [9.08, 5.016, 23.789], [3.783, 6.778, 21.845], [10.447, 1.522, 22.322], [7.449, 3.127, 18.202], [5.195, 8.523, 22.33], [3.781, 10.275, 21.842], [7.782, 10.27, 23.422], [9.042, 3.262, 21.837], [2.25, 8.471, 17.123], [7.785, 6.77, 23.423], [7.786, 3.267, 23.42], [7.724, 5.22, 19.654], [7.534, 5.632, 16.863], [3.824, 8.527, 23.802], [6.211, 1.557, 18.592], [5.031, 4.979, 20.15], [9.035, 6.772, 21.838], [0.96, 1.605, 18.155], [8.98, 6.84, 19.677], [1.383, 8.522, 23.85], [3.269, 2.562, 14.198], [2.532, 6.772, 23.427], [8.823, 3.242, 19.673], [6.318, 3.27, 22.029], [10.265, 1.458, 20.067], [10.129, 8.499, 20.254], [3.55, 3.227, 19.711], [1.069, 3.27, 22.029], [6.641, 5.018, 23.85], [8.494, 9.388, 16.662], [1.29, 8.259, 15.456], [2.439, 1.376, 19.663], [2.534, 3.27, 23.424], [0.739, 2.362, 16.061], [1.884, 10.494, 17.312], [1.062, 6.772, 22.036], [2.61, 8.574, 19.227], [1.06, 10.273, 22.036], [3.79, 6.778, 19.576], [2.53, 10.273, 23.426], [9.076, 8.522, 23.793], [8.192, 8.512, 18.62], [3.663, 10.196, 19.733], [3.825, 1.522, 23.799], [3.79, 3.268, 21.841], [1.097, 4.99, 18.59], [6.31, 6.773, 22.039], [1.389, 5.019, 23.85], [10.446, 8.523, 22.322], [5.201, 5.019, 22.326], [9.76, 0.062, 17.864], [4.972, 1.524, 20.251], [5.021, 6.459, 18.014], [9.032, 10.273, 21.836], [2.248, 6.498, 17.828], [4.941, 3.183, 18.257], [6.636, 8.521, 23.853], [9.924, 6.248, 17.914], [4.904, 8.508, 20.245], [1.383, 1.525, 23.851], [7.011, 0.21, 17.2], [6.206, 4.842, 18.293], [10.257, 5.137, 20.203], [3.829, 5.021, 23.795], [9.075, 1.517, 23.795], [5.567, 4.158, 15.603], [5.332, 10.066, 16.452], [2.089, 0.194, 14.689], [3.536, 8.237, 13.181], [10.188, 0.696, 12.818], [8.968, 7.528, 15.852], [6.886, 9.764, 10.708], [2.514, 5.078, 20.0], [2.183, 3.339, 18.154], [5.045, 2.823, 14.612], [5.387, 6.661, 15.348], [8.187, 3.076, 11.877], [6.256, 10.326, 13.897], [1.141, 6.805, 13.518], [3.343, 4.759, 12.679], [4.0, 8.794, 16.244], [7.634, 0.934, 13.438], [10.195, 3.37, 18.294]]}, "structure_after_r2SCAN": {"cell_angstrom": [10.5, 10.5, 29.0], "elements": "Si O O Si Si Si Si O O Si Si O Si O O O O O O Si O O Si O O O O Si O Si O Si O O O O O O Si O O O Si O Si O Si Si O Si O Si Si O O Si O O O O O O O Si O Si O O O O O O O O O Hf Hf Hf O O O Hf O Hf O Hf O Hf Hf Hf O O O Hf O O Hf Hf O O Hf Hf O O O Hf O O Hf O O Hf O O O O O Hf Hf O O Hf O O Hf O O Hf Hf O O O O O O O O O O O Hf O O O O Ga Ba O O O Ga O O Ga Ba Ba Ga Ba O O O O", "tags": "000110000011010101110110011001011111011101001111100011011110010010101010121212222212222122112112112121211122111211212122112212222111211211211122111111111111111111", "positions_angstrom": [[0.76, 0.581, 5.841], [4.452, 4.374, 8.007], [8.65, 3.185, 6.73], [2.956, 3.016, 13.232], [9.746, 5.38, 10.231], [4.683, 7.5, 6.54], [5.706, 1.906, 5.933], [0.191, 9.733, 6.547], [2.17, 0.05, 5.188], [8.631, 1.666, 6.141], [6.99, 6.562, 10.656], [4.266, 8.058, 10.461], [9.533, 9.768, 7.69], [6.85, 8.439, 14.823], [4.379, 6.017, 5.927], [0.138, 4.839, 11.401], [1.183, 1.844, 6.766], [0.964, 0.778, 10.493], [8.222, 5.511, 10.906], [9.297, 0.605, 14.028], [5.341, 3.475, 5.668], [5.6, 9.729, 12.128], [4.986, 4.395, 11.693], [3.704, 10.429, 7.443], [3.813, 7.754, 7.896], [5.841, 10.303, 9.297], [10.105, 6.862, 9.612], [9.352, 4.511, 7.334], [2.787, 3.875, 6.03], [0.48, 2.827, 15.075], [4.206, 8.718, 5.55], [9.53, 5.394, 16.382], [10.261, 9.561, 9.099], [5.664, 5.87, 11.34], [5.348, 0.184, 15.18], [3.044, 10.127, 11.616], [7.197, 1.58, 5.39], [7.374, 8.043, 11.144], [3.308, 4.314, 9.144], [4.16, 3.825, 10.406], [8.646, 0.603, 7.383], [1.487, 3.387, 13.856], [1.56, 3.396, 6.977], [2.054, 3.38, 8.522], [3.264, 7.421, 9.359], [9.578, 2.173, 14.477], [0.334, 8.256, 9.903], [2.576, 0.964, 10.815], [1.876, 8.207, 9.552], [7.62, 7.162, 7.689], [9.89, 1.242, 5.147], [4.726, 0.668, 8.473], [4.121, 8.911, 11.862], [2.672, 2.175, 11.889], [8.622, 8.436, 7.686], [10.18, -0.033, 11.191], [6.903, 6.682, 9.045], [3.61, 1.216, 9.575], [6.122, 3.467, 12.256], [9.582, 4.357, 8.93], [0.354, 4.46, 6.698], [0.074, 8.858, 11.396], [4.675, 0.869, 5.213], [4.265, 4.461, 6.382], [8.595, 0.223, 10.763], [3.661, 10.243, 5.818], [2.862, 5.849, 9.494], [8.454, 5.859, 7.105], [10.504, 4.321, 15.57], [5.608, 1.663, 7.55], [9.736, 9.878, 14.937], [6.298, 7.531, 6.802], [8.328, 0.407, 19.654], [7.23, 0.653, 23.624], [5.286, -0.789, 17.967], [5.792, 0.652, 22.098], [9.691, 9.376, 19.51], [11.047, 4.147, 22.094], [6.904, 9.4, 21.811], [9.675, 4.146, 23.562], [4.378, 5.907, 21.619], [11.042, 0.651, 22.095], [7.94, 2.258, 17.994], [5.789, 7.653, 22.104], [4.376, 9.405, 21.616], [8.377, 9.4, 23.196], [9.636, 2.391, 21.611], [2.667, 7.685, 16.972], [8.38, 5.899, 23.196], [8.38, 2.396, 23.194], [8.256, 4.381, 19.348], [8.046, 4.874, 16.64], [4.418, 7.657, 23.576], [6.794, 0.625, 18.402], [5.582, 4.029, 19.856], [9.63, 5.901, 21.612], [1.524, 0.815, 18.03], [9.466, 6.029, 19.496], [1.978, 7.652, 23.623], [3.765, 2.141, 14.29], [3.127, 5.901, 23.201], [9.321, 2.501, 19.46], [6.913, 2.4, 21.803], [10.895, 0.576, 19.859], [10.712, 7.639, 20.03], [4.118, 2.402, 19.492], [1.663, 2.399, 21.803], [7.236, 4.148, 23.624], [9.122, 8.684, 16.472], [1.492, 7.735, 15.434], [3.018, 0.571, 19.493], [3.129, 2.399, 23.197], [1.211, 1.665, 15.88], [2.508, 9.76, 17.181], [1.656, 5.901, 21.81], [3.142, 7.707, 19.036], [1.654, 9.402, 21.81], [4.379, 5.956, 19.359], [3.125, 9.402, 23.2], [9.67, 7.651, 23.566], [8.75, 7.763, 18.422], [4.174, 9.35, 19.546], [4.42, 0.652, 23.572], [4.385, 2.398, 21.615], [1.631, 4.203, 18.368], [6.905, 5.902, 21.812], [1.983, 4.149, 23.623], [11.041, 7.652, 22.096], [5.796, 4.149, 22.099], [10.385, -0.736, 17.63], [5.554, 0.665, 20.032], [5.542, 5.63, 17.794], [9.626, 9.402, 21.609], [2.693, 5.674, 17.49], [5.407, 2.155, 17.923], [7.23, 7.65, 23.626], [10.427, 5.561, 17.753], [5.463, 7.629, 20.024], [1.978, 0.655, 23.625], [7.542, -0.669, 16.932], [6.672, 3.93, 17.915], [10.777, 4.314, 19.974], [4.424, 4.15, 23.568], [9.67, 0.646, 23.569], [6.01, 3.495, 15.833], [5.767, 9.116, 16.303], [2.264, -0.438, 14.55], [3.602, 8.061, 13.078], [10.282, 0.581, 12.698], [9.372, 6.813, 15.616], [6.938, 9.757, 10.652], [3.064, 4.287, 19.75], [2.727, 2.538, 17.948], [5.153, 2.016, 15.462], [5.879, 5.936, 15.082], [8.487, 2.944, 11.967], [6.443, 9.899, 13.814], [1.388, 6.245, 13.449], [3.716, 4.459, 12.844], [4.413, 7.855, 16.091], [7.763, 0.614, 13.505], [10.709, 2.567, 18.108]]}, "run_times": ["melt and quench of 2 cells with the learned potential PET-MAD, 64 runs (162 atoms): 2,363 to 5,085 s each on 4 vCPUs (AMD EPYC, Intel Xeon).", "r²SCAN relaxation, 128 runs (162 atoms): 105 to 721 s each on 16 vCPUs (AMD EPYC, Intel Xeon).", "HSE06 single point, 4 runs (162 atoms): 420 to 1,134 s each on 16 vCPUs (AMD EPYC, Intel Xeon)."]}